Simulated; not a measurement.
{"formula": "Tl5ScSe4", "space_group": "C2/m", "property": "Bader charges", "method": {"name": "r²SCAN+rVV10, with Bader's analysis of the density", "program": "our DFT code", "known_error": "In our tests on over 100 crystals, our DFT code's and VASP's mean charges of an element differed by 0.01 e in the median, and by about 0.3 e at most, in perchlorates, where our DFT code's match a calculation with all the electrons."}, "notes": ["Sites are numbered by element in the order of the structure's list, and are given only where an element's atoms differ by 0.05 e or more.", "A Bader charge is not an oxidation state: in a salt it's usually smaller, and in an alloy it also counts how the atoms share the space.", "Our own script averages the atoms' charges, and gives any maximum of the density on a bond between two like atoms of a non-metal or metalloid to those atoms.", "The values leave out spin–orbit coupling.", "The remaining notes are on the crystal's structure and ground state.", "With spin–orbit coupling a gap in r²SCAN+rVV10 is usually too narrow, so it needn't be nearer the real one than the gap without."], "caution": "The crystal's structure or ground state is in some doubt; see the notes after the results.", "values": {"mean_charges_e": {"Tl": 0.46, "Sc": 1.81, "Se": -1.02}, "charges_of_unlike_sites_e": {"Tl1": 0.53, "Tl2": 0.43, "Tl3": 0.45, "Se1": -0.96, "Se2": -1.09}, "mean_basin_volumes_Å3": {"Tl": 31.2, "Sc": 11.2, "Se": 31.3}}, "structure": {"cell": {"a": 18.191, "b": 4.103, "c": 8.43, "beta": 111.64}, "sites": [["Tl", "2a", 0, 0, 0], ["Tl", "4i", 0.3016, 0, 0.1847], ["Tl", "4i", 0.346, 0, 0.717], ["Sc", "2c", 0, 0, 0.5], ["Se", "4i", 0.1555, 0, 0.5345], ["Se", "4i", 0.4707, 0, 0.2657]], "relaxed_in": "r²SCAN+rVV10", "starting_structure": "a calculated one from the Alexandria database"}, "ground_state": {"method": "r²SCAN+rVV10", "program": "our DFT code", "energy_above_hull_meV_per_atom": 31, "magnetic_order": "none"}, "notes_on_the_results": {"notes": ["The remaining notes are on the crystal's structure and ground state.", "In r²SCAN+rVV10, a gap as narrow as this crystal's is often half the real one, or less."]}, "run_times": {"this_property": ["Our DFT code, r²SCAN+rVV10 single point with Bader charges (10 atoms, 135 k-points): 6 s on 16 vCPUs (AMD EPYC)."]}}